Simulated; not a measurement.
{"formula": "ZrSe5", "space_group": "Cmcm", "property": "orbital make-up of the electronic states", "method": {"name": "r²SCAN+rVV10, with Löwdin's projections of the states", "program": "our DFT code", "known_error": "In our tests on 61 crystals, our DFT code and VASP agreed within 0.05 eV on a centre and 1 point on a share nine times in ten, but another choice of orbitals often changes a share by 10 to 60% of itself, and typically moves a centre by 0.1 eV, or by 0.3 for an early metal's d and 0.7 for a metal's p."}, "notes": ["Our DFT code projects the states on free atoms' orbitals, made orthogonal by Löwdin's method, and our own script averages over energy, so counts and shares are approximate.", "A shell's centre is the mean energy of the middle 80% of its filled states, over all its element's atoms, and its marks are the means around their 10% and 90% points. Its count includes its share of the bonds, so a formally empty shell has one too.", "Energies are from the Fermi level, and states are counted down to −17 eV. A shell may have gaps between its marks, so its centre is a mean and needn't be a level. Weight in a distant band can pull a mark far out, and the centre too.", "Densities of states are of both spins, and are converged to about 5%, except beside narrow peaks and in dips. Those at the Fermi level are averaged over about 0.1 eV, so beside a steep edge they take in its tail.", "The rest of the states lies in shells that aren't named, such as most elements' outer s, or in no orbital, as between the atoms. Most metals' empty p shells aren't projected on, so their neighbours' counts and shares take in part of that weight.", "These states are calculated without spin–orbit coupling, which would split Se 4p."], "caution": "The crystal's structure or ground state is in some doubt; see the notes after the results.", "structure": {"cell": {"a": 3.704, "b": 13.807, "c": 12.354}, "sites": [["Zr", "4c", 0, 0.1762, 0.25], ["Se", "4c", 0, 0.8221, 0.25], ["Se", "8f", 0, 0.2825, 0.0602], ["Se", "8f", 0, 0.441, 0.6541]], "relaxed_in": "r²SCAN+rVV10", "starting_structure": "a calculated one, made by putting other elements into a structure from the Materials Project or the Crystallography Open Database and relaxing it with the learned potential PET-OMat"}, "values": {"filled_shells": {"Zr 4d": {"electrons_per_atom": 2.9, "centre_eV": null, "lower_mark_eV": null, "upper_mark_eV": -1.4}, "Se 4p": {"electrons_per_atom": 4.2, "centre_eV": -3.42, "lower_mark_eV": -6.3, "upper_mark_eV": -1.4}}, "states_at_the_fermi_level_per_eV_per_atom": 0.009, "mean_states_per_eV_per_atom_in_ranges_from_the_fermi_level": {"−1.5 to 0 eV": 0.32, "−0.3 to 0 eV": 0.01, "0 to 0.3 eV": 0.022, "0 to 1.5 eV": 0.31}, "shares_at_the_fermi_level_percent": {"Se 4p": 84, "Zr 4d": 6, "the rest": 11}, "states_at_the_fermi_level_per_eV_per_atom_of_its_element": {"Zr 4d": 0.003, "Se 4p": 0.009}}, "ground_state": {"method": "r²SCAN+rVV10", "program": "our DFT code", "energy_above_hull_meV_per_atom": 37, "magnetic_order": "none"}, "notes_on_the_results": {"notes": ["Part of Zr 4d lies far down, among the s bands, which pull its lower mark down to −10.5 eV, and can pull its centre too, which comes out at −3.44 eV, so neither is given as a value.", "Within 1.5 eV of the Fermi level the density of states, per eV and atom and averaged over about 0.1 eV, is highest (0.83) at −1.30 eV. Unaveraged, it is under 0.002, as in a gap or a very light band, from about −0.18 to +0.13 eV.", "The remaining notes are on the crystal's structure and ground state.", "The ground state's bands, in r²SCAN+rVV10, touch or overlap only slightly, and that functional can close a real gap."]}, "run_times": {"this_property": ["Our DFT code, r²SCAN+rVV10 single point with density of states (12 atoms, 192 k-points, 1,944-point k-mesh for the density of states): 93 s on 16 vCPUs (AMD EPYC)."]}}